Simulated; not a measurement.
{"step": "SiH2I2* → SiHI2* + H*", "covered_by": "F*, 18 in the cell, or 14.5 a nm²", "face": "tetragonal MoSi₂(112)", "about": "Part of a network of reactions for the thermal atomic layer deposition of MoSi2 on itself. The slab was cut from the crystal at rev-vdW-DF2's lattice (a = 3.215, c = 7.867 Å), and is 8.3 Å thick, with its lowest 57% of atoms held and Si outermost. In rev-vdW-DF2 it had the lowest surface energy of 19 endings of 9 low-index faces that aren't polar, each in its smallest cell, at chemical potentials midway between those of the film's equilibria with its two neighbouring solids. In rev-vdW-DF2's tests of this slab with Cl, CO and an adatom, a finer k-mesh than the energies' moved an energy of adsorption by up to 0.02 eV (1.8%), a wider cell (where the site was the same) by 0.03 eV (2.3%), and more held layers by 0.09 eV (7.4%), where the percentages are of those energies' mean size. Its outer atoms shift off their symmetric places, in patterns that lie within 0.02 eV a cell of one another. The film is taken to be this form of the crystal, though it may grow in another, or be amorphous.", "method": "Plane-wave PAW DFT in our DFT code. rev-vdW-DF2 made the structures and vibrations, from starts that learned potentials proposed, and r²SCAN+rVV10, optB88-vdW and RPBE are single points on those structures. optB88-vdW is close kin to rev-vdW-DF2, so their agreement shows little. RPBE has no dispersion, so it binds large fragments too weakly, to the slab and to each other. A star marks what is adsorbed. Energies are electronic, with no zero-point energy unless they say so. PET-MAD ran with D3 dispersion. The slab is Mo24Si60, with its lowest 48 atoms held, in a cell of 1.24 nm² by 25 Å, with a dipole correction. Its k-mesh is 2×2 shifted for structures and 3×3 for energies, which are extrapolated from a Gaussian smearing of 0.2 eV. Each energy had a search for lower electronic states. rev-vdW-DF2's also tested for a magnet, and the other methods have spin only where it found one. In a bond or a structure the slab's atoms are marked (s) and the layer's (l), and z is from the slab's highest atom under the layer alone. Atoms count as bonded within 1.22 times the sum of their covalent radii plus 0.1 Å, and hollows of different stacking aren't told apart. Wavenumbers are with the slab held still, so by the reduced mass the stretch of a bond to one of its atoms is too low, by up to about half where that atom is much the lighter. The layer is held still too, so the stretch of a heavy atom's bond to one of its light atoms can be several times too low. The layer's copies are spectators, and whatever the equation names is added to them. Every structure has that same count, which stay whole on the slab but are arranged anew, and its energy is taken against the layer alone, as its own search arranged it, which needn't be the lowest way. What is added can squeeze the spectators into the rest of a small cell, which can cost more than on a wide face at this coverage. Only a metal atom that is added, bare or in a complex, may bond to spectators, and not if one of its ligands is their like. Any other bond to one counts as another species, and so as another step. Whether such a layer would form, or last at a process's temperature, isn't tested here. Each reactant and product is at its lowest found, in a cell of its own with the whole layer. But SiH2I2* was sought by landing the free molecule, so a lower form may lie behind a barrier. A path may pass through such a form, and the values still count from the given one.", "the_layer_alone_in_rev-vdW-DF2": {"copies_by_their_bonds": {"F to 1 Si": 13, "F to 1 Mo and 1 Si": 3, "F to 2 Si": 2}, "it_rebuilds_the_face": "It moves atoms of the slab by up to about 1.5 Å."}, "search": "The learned potential PET-MAD began 18 scans and 40 guesses with the bonds half made, tried tops in 112 further arrangements of the spectators, and refined the lowest. A further search put DFT's top on the clean face among the spectators. DFT tried only the lowest few paths, and a lower one may exist. Moves between sites, of the spectators too, are taken to be faster than the step.", "known_errors": ["Against 15 barriers of small molecules on Ru, Rh, Ir and NiAl, derived from measurements (three are those of functionals that match molecular beams, one of them RPBE), the mean absolute error was 0.41 eV (46% of the mean size) in rev-vdW-DF2, 0.50 (55%) in r²SCAN+rVV10, 0.35 (39%) in optB88-vdW and 0.16 (18%) in RPBE. On average rev-vdW-DF2 put the 7 from the gas 0.56 eV (77%) too low, the 5 splittings on the surface 0.29 eV (31%) too low and the 3 recombinations 0.28 eV (22%) too high. In rev-vdW-DF2, 29 differences between them of over 0.2 eV (0.87 on average) were 58% off, and 86% had the right sign. So rev-vdW-DF2 missed our pass mark (0.2 eV and 25%, with differences under 50% off and 85% right in sign). RPBE met it. Trends between faces are barely tested. No measured case had a halogen, a precursor or a large ligand, or was on Mo or a silicide.", "That check is of clean faces. Among spectators only two values were checked, water's binding among O on Ru and CO's barrier to burning among O on Rh (with 0.44 of a layer, against the measured 0.5), and the mean absolute error was 0.18 eV (20% of the mean size) in rev-vdW-DF2, 0.33 (37%) in r²SCAN+rVV10, 0.18 (21%) in optB88-vdW and 0.27 (30%) in RPBE. These are too few for a pass.", "A lower arrangement may exist. A fragment that is no step's reactant has seldom had such a start.", "Of 161 random states and tops on covered faces, a search twice as long from another seed found one lower by over 0.1 eV for 29 (18%), by 1.12 eV at most, and only a higher one for 25. It found one for 1 of the 2 that had none.", "In 14 random cases with no spin in the narrower cells, VASP's r²SCAN+rVV10 gave the saddles' heights over their two ends within 0.008 eV of this program's on average (1.0% of their mean size), and 0.04 eV at worst."], "outcome": "The top is a saddle that was converged on DFT's forces, with a negative curvature along its mode. DFT relaxations from its two sides gave the structures before and after it. Those could stop at 0.05 eV/Å, so either may be a shelf and no true minimum.", "top_above_the_reactants_eV": {"covered": {"rev-vdW-DF2": 1.27, "r²SCAN+rVV10": 1.22, "optB88-vdW": 1.31, "RPBE": 2.17, "range": "0.95 eV, 64% of their mean size (0.09 eV without RPBE)"}, "clean": {"rev-vdW-DF2": 0.23, "r²SCAN+rVV10": 0.29, "optB88-vdW": 0.26, "RPBE": 0.32}}, "top_above_the_free_molecule_eV": {"covered": {"rev-vdW-DF2": 0.86, "r²SCAN+rVV10": 0.78, "optB88-vdW": 0.74, "RPBE": 2.36, "range": "1.62 eV, 137% of their mean size (0.12 eV without RPBE)", "signs": "agree"}, "clean": {"rev-vdW-DF2": -0.41, "r²SCAN+rVV10": -0.35, "optB88-vdW": -0.45, "RPBE": 0.49}}, "top_above_the_products_eV": {"covered": {"rev-vdW-DF2": 1.41, "r²SCAN+rVV10": 1.75, "optB88-vdW": 1.41, "RPBE": 1.18, "range": "0.57 eV, 40% of their mean size (0.34 eV without RPBE)"}, "clean": {"rev-vdW-DF2": 1.45, "r²SCAN+rVV10": 1.66, "optB88-vdW": 1.49, "RPBE": 1.51}}, "reaction_energy_eV": {"covered": {"rev-vdW-DF2": -0.15, "r²SCAN+rVV10": -0.53, "optB88-vdW": -0.1, "RPBE": 0.99, "range": "1.52 eV, 344% of their mean size (0.43 eV without RPBE)", "signs": "differ, but only by RPBE's"}, "clean": {"rev-vdW-DF2": -1.22, "r²SCAN+rVV10": -1.36, "optB88-vdW": -1.23, "RPBE": -1.18}}, "rise_of_the_top_from_the_clean_face_eV": {"rev-vdW-DF2": 1.27, "r²SCAN+rVV10": 1.14, "optB88-vdW": 1.19, "RPBE": 1.87, "range": "0.73 eV, 53% of their mean size (0.13 eV without RPBE)", "signs": "agree"}, "rates": {"about": "By transition-state theory, at kT/h over the highest in free energy of the top and the two sides, with no tunnelling, diffusion or count of equivalent paths. Where two fragments meet, a constant is per site, and is to be multiplied by both coverages. The adsorbate's atoms vibrate harmonically on a rigid slab, with imaginary modes and those under 50 cm⁻¹ raised to that, which understates the entropy of what is loosely bound. They leave out the layer's own vibrations and the entropy of its arrangements.", "°C": [200, 300, 400], "forward": {"rev-vdW-DF2_zero_point_change_to_the_top_eV": -0.07, "rev-vdW-DF2_prefactor_over_the_top_at_300_°C_per_s": "2.4e+12", "log10_rate_constant_per_s": {"rev-vdW-DF2": [-0.4, 1.8, 3.4], "r²SCAN+rVV10": [0.1, 2.2, 3.8], "optB88-vdW": [-0.9, 1.4, 3.1], "RPBE": [-10.0, -6.1, -3.3], "range": [10.1, 8.3, 7.1], "range_without_RPBE": [1.0, 0.8, 0.7]}}, "backward": {"rev-vdW-DF2_zero_point_change_to_the_top_eV": -0.05, "rev-vdW-DF2_prefactor_over_the_top_at_300_°C_per_s": "1.1e+13", "log10_rate_constant_per_s": {"rev-vdW-DF2": [-1.5, 1.1, 2.9], "r²SCAN+rVV10": [-5.1, -1.9, 0.3], "optB88-vdW": [-1.5, 1.1, 2.9], "RPBE": [1.0, 3.1, 4.6], "range": [6.1, 5.0, 4.3], "range_without_RPBE": [3.6, 3.0, 2.6]}}, "from_the_gas": {"about": "Of an ideal gas that is trapped at every collision, and then either leaves or takes this step, on 15 sites a nm². It assumes a free way to where the path begins, which may be a ready hole in the layer, so the real chance may be orders of magnitude lower.", "collisions_per_site_and_s_at_10_Pa": [4800.0, 4400.0, 4000.0], "log10_chance_per_collision_if_the_way_in_is_free": {"rev-vdW-DF2": [-13.6, -11.9, -10.6], "r²SCAN+rVV10": [-12.8, -11.2, -10.0], "optB88-vdW": [-12.3, -10.8, -9.7], "RPBE": [-29.6, -25.1, -21.9], "range": [17.3, 14.3, 12.2], "range_without_RPBE": [1.3, 1.1, 0.9]}}}, "in_rev-vdW-DF2": {"apart": {"SiH2I2*": "it lies clear of the slab", "H*": "H to 1 Mo and 1 Si", "SiHI2*": "Si to 1 Si"}, "along_the_path": {"before": {"eV_against_the_top_on_the_structures_mesh": -0.79, "parting_Si2–H4_Å": 1.58, "bonded": "H to 1 Si"}, "top": {"eV_against_the_top_on_the_structures_mesh": 0.0, "parting_Si2–H4_Å": 1.98, "bonded": "Si to 1 Si; H to 1 Si"}, "after": {"eV_against_the_top_on_the_structures_mesh": -0.73, "parting_Si2–H4_Å": 3.13, "bonded": "Si to 1 Si; H to 2 Si"}}, "at_the_top": {"bonds_to_the_slab_Å": {"Si2–Si(s)": [2.63], "H4–Si(s)": [1.61]}, "own_bonds_Å": {"I1–Si2": 2.44, "Si2–H3": 1.49, "Si2–I5": 2.43}, "bader_charge_e": -0.1, "bader_charges_e": {"I1": -0.36, "Si2": 1.76, "H3": -0.56, "H4": -0.56, "I5": -0.37}, "work_function_eV": {"the_layer_alone": 6.87, "with_it": 6.16}, "wavenumbers_cm-1": "733i 25 30 36 54 61 98 188 327 382 628 666 807 1593 2169", "to_the_nearest_spectators_Å": ["H3–F(l) 2.49", "Si2–F(l) 3.09", "Si2–F(l) 3.28"], "structure_Å": "I1 0.00 0.00 2.57; Si2 2.35 0.39 2.03; H3 2.74 1.82 2.16; H4 3.29 -0.51 0.54; I5 3.70 -0.96 3.54; Si(s) 2.57 0.38 -0.59; F(l) 2.28 3.85 0.80; F(l) 5.25 0.52 0.97; F(l) 2.35 -2.57 0.62"}}, "notes": ["The two faces' tops are bound in unlike ways, so their difference includes a change of path.", "In RPBE the reactant lies above the free molecule at this structure, so barriers and rates from that state mean little there."], "doubts": ["Some of these results are doubtful; see the notes after them."], "notes_on_the_results": {"doubts": ["SiH2I2*, with the layer, moves an atom of the slab by about 1.47 Å, so it doesn't simply lie on the face as that was cut.", "In rev-vdW-DF2 2 of 5 starts of SiH2I2* didn't stay as they were. The lowest of those moved an atom of the surface by 2.1 Å, 0.03 eV below the given state, which may be short-lived.", "H*, with the layer, moves an atom of the slab by about 1.55 Å, so it doesn't simply lie on the face as that was cut.", "SiHI2*, with the layer, moves an atom of the slab by about 1.49 Å, so it doesn't simply lie on the face as that was cut.", "In rev-vdW-DF2 1 of 3 starts of SiHI2* didn't stay as they were. The lowest of those moved an atom of the surface by 2.1 Å, 0.31 eV above the given state.", "In rev-vdW-DF2 1 of 5 starts of SiHI2* on the clean face didn't stay as they were. The lowest of those became SiHI* + I*, 0.23 eV below the given state, which may be short-lived.", "The top, with the layer, moves an atom of the slab by about 1.73 Å, so it doesn't simply lie on the face as that was cut."]}, "run_times": ["a search for a fragment's layers with the learned potential PET-MAD (113 atoms): 2,383 s on 16 vCPUs (AMD EPYC).", "anneals by molecular dynamics, and relaxations with a learned potential, and not DFT (102 atoms): 85 s on one shared H100.", "relaxations with a learned potential, and not DFT (102 atoms): 3 s on one shared H100.", "rev-vdW-DF2 relaxation of a slab in our DFT code, 5 runs (102 atoms): 80 to 124 s each on 16 vCPUs (AMD EPYC, Intel Xeon).", "rev-vdW-DF2 single point on a slab in our DFT code, with a search for lower electronic states, 3 runs (102 to 107 atoms): 19 to 394 s each on 16 vCPUs (AMD EPYC, Intel Xeon).", "a search for a fragment's poses with the learned potential PET-MAD (89 atoms): 543 s on 16 vCPUs (AMD EPYC).", "a search for a step's saddles with the learned potential PET-MAD, 3 runs (89 to 107 atoms): 1,556 to 3,852 s each on 16 vCPUs (AMD EPYC, Intel Xeon).", "a search for a fragment's poses among spectators with the learned potential PET-MAD (107 atoms): 852 s on 16 vCPUs (AMD EPYC).", "rev-vdW-DF2 search for a saddle and its ends in our DFT code, with the learned potential PET-MAD choosing the steps (107 atoms): 397 s on 16 vCPUs (AMD EPYC).", "r²SCAN+rVV10 single point on a slab in our DFT code, with a search for lower electronic states, 2 runs (102 to 107 atoms): 132 to 166 s each on 16 vCPUs (AMD EPYC, Intel Xeon).", "optB88-vdW single point on a slab in our DFT code, with a search for lower electronic states, 2 runs (102 to 107 atoms): 37 to 89 s each on 16 vCPUs (AMD EPYC, Intel Xeon).", "RPBE single point on a slab in our DFT code, with a search for lower electronic states, 2 runs (102 to 107 atoms): 23 to 117 s each on 16 vCPUs (AMD EPYC, Intel Xeon).", "rev-vdW-DF2 force constants of an adsorbate by finite differences in our DFT code (107 atoms): 1,392 s on 16 vCPUs (Intel Xeon)."]}